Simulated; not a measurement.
{"what": "The least recoil energy that knocks AlCl off a surface, as in sputtering and in the ion step of plasma atomic layer etching", "surface": "bare α-Al₂O₃(0001), then modified (O replaced by 2 Cl: 7 in the cell, or 5.1 per nm²)", "kick": "It's given to the group AlCl, led by its Al, with ligands that it shared with its neighbours, along the outward normal. All its atoms get the same velocity, whereas a real collision usually hits one. Of a recoil of the Al alone, only 43% would be the motion of the group as a whole, so its threshold could be quite different.", "series": "Other records change the material, its ending, the modifier, its coverage, the kicked atoms or the angle.", "method": "Born–Oppenheimer molecular dynamics in plane-wave PAW DFT, with r²SCAN in VASP, a cutoff of 400 eV and no dipole correction. It has Γ alone, Gaussian smearing of 0.08 eV, whose free energy it follows, and the PAW files Al, Cl and O.", "search": "The kicked atoms are given one common velocity, and the rest start still, at 0 K. Velocity Verlet moves them on VASP's forces, with no thermostat and a time step that keeps each move under about 0.1 Å. As bonds stretch, the electrons are solved again from spin-polarised starts, and a lower state is taken. A trial near the threshold then goes back to about where that state became the lower. The energy that it still gains is added to the outward motion of the kicked atoms and their ligands. A trial ends once the leading atom has turned back, or has come clear, with whatever it carries, by 2.5 Å more than the covalent radii's sum and at least 4 Å, or by 0.8 Å less once it's over the whole slab and pulled by under 0.2 eV/Å. One that does neither in 1.6 ps or 700 steps, or that nears the slab's next image, counts as not leaving. One that is clear counts as leaving if it has energy to spare. That is its kinetic energy along the normal, less the binding that remains and the numerical drift of the total energy, of which a hot molecule, or one with atoms that weren't kicked, is charged only its rise's share. The binding comes from the slab and the fragment calculated apart, each neutral and as it stands. Kicks are tried until one that takes it off and one that doesn't lie within 6%. That assumes that a stronger kick never does less, which can fail where the atom runs into others or can take them with it. Where that seemed likely, a weaker kick was tried too.", "limits": "This is one site and one direction, and counts only the first flight. What leaves is taken to be neutral, and the electrons stay in their lowest state that was found. Their total spin is free to change, which a real flight may be too quick for, and would then cost more. There are no vibrations, which would spread the threshold, and no spin–orbit coupling, which would lower it for a heavy open-shell atom. It isn't the ion energy at which sputtering begins, since an ion passes on only part of its energy, and that has to be turned outwards.", "check_against_measurements": "Three thresholds in r²SCAN were checked against electron-beam damage. A threshold's largest part is the energy to free an atom, which was checked by 24 elements' cohesive energies, without zero-point or spin–orbit terms. In r²SCAN those are a mean of 0.36 eV (6%) off, and the differences between elements 0.51 eV (25%), of which 94% have the right sign. The three thresholds meet the marks that were set beforehand, and those differences miss theirs, of 20%. Neither check has a surface of this sort, so it's unchecked.", "slab": "Al₅₆Cl₁₄O₇₇, over 137 Å². The slab was cut from the bulk crystal, with 4 Al–O₃–Al layers, of which the lowest is held. Its back is bare and relaxed. The modified layer is the lowest, in r²SCAN+rVV10 in our DFT code, of those that learned potentials proposed after 58,951 trial structures. A plasma leaves a layer that is less ordered, and often thicker. Its lattice is r²SCAN+rVV10's, from our DFT code. Its free atoms were relaxed in r²SCAN in VASP, to a largest force of 0.04 eV/Å.", "threshold_in_r²SCAN": {"eV": 9.71, "between_eV": [9.452, 9.972], "found": "as the middle of those two kicks, to within 2.7%", "the_Al_leaves_just_above_it_as": "AlCl₃"}, "the_kicked_atoms": {"about": "In r²SCAN, before the kick. Bonds are judged by distance, up to 1.25 times the covalent radii's sum, but none is counted between a compound's cations, and only one for an H on a non-metal. Bader's charges scatter by about 0.1 e between like atoms.", "kicked_mass_Da": 62.4, "depth_of_the_Al_under_the_highest_atom_Å": 4.32, "bonds_to_the_rest_Å": {"Al–O": [1.77, 1.84], "Al–Cl": [2.22, 2.44], "Cl–Al": [2.43]}, "bonds_within_the_group_Å": {"Al–Cl": [2.17]}, "in_the_way": "Going straight, a kicked Al would pass 2.01 Å from Cl 135. They're 2.44 Å apart at rest, and their covalent radii sum to 2.23. That atom is carried off too.", "Bader_charges_e": {"the_kicked_Al": 2.44, "the_whole_group": 1.64, "mean_of_the_atoms_that_hold_it": {"Al": 2.47, "Cl": -0.81, "O": -1.67}}, "the_slab's_gap_on_these_k_points_eV": 4.03}, "frozen_removal_energy": {"about": "The energy to take the kicked atoms far away with every atom frozen, theirs and the slab's, as single points on the r²SCAN structure. The slab and the free atoms are each neutral, and each the lowest that a few starting spins led to. The other methods start from r²SCAN's electronic states, and only rVV10 has long-range dispersion. Nothing relaxes, so it's more than a desorption energy.", "eV": {"r²SCAN": 10.61, "r²SCAN+rVV10": 10.92, "PBEsol": 10.11, "RPBE": 8.7, "HSE06": 10.63}, "the_methods": "agree that it costs energy", "spread_eV": 2.22, "spread_%_of_r²SCAN's": 21.0, "moments_in_r²SCAN_μB": {"free AlCl": 0, "the slab that is left": 2.0}}, "trials_in_r²SCAN": [{"kick_eV": 9.452, "outcome": "the Al turned back", "after_fs": 283, "steps_calculated": 104, "highest_rise_of_the_group's_centre_Å": 3.61, "drift_of_the_total_energy_%_of_the_kick": 4.3}, {"kick_eV": 9.972, "outcome": "AlCl₃ leaves", "after_fs": 731, "steps_calculated": 256, "highest_rise_of_the_group's_centre_Å": 5.23, "binding_that_remains_eV": 0.11, "spare_eV": 0.47, "drift_of_the_total_energy_%_of_the_kick": 9.5}, {"kick_eV": 12.89, "outcome": "AlCl₃ leaves", "after_fs": 223, "steps_calculated": 100, "highest_rise_of_the_group's_centre_Å": 5.09, "kinetic_energy_along_the_normal_eV": 2.14, "binding_that_remains_eV": -0.02, "spare_eV": 1.96, "drift_of_the_total_energy_%_of_the_kick": 2.6}, {"kick_eV": 15.15, "outcome": "AlCl₃ leaves", "after_fs": 197, "steps_calculated": 98, "highest_rise_of_the_group's_centre_Å": 5.37, "kinetic_energy_along_the_normal_eV": 3.51, "binding_that_remains_eV": 0.04, "spare_eV": 3.25, "drift_of_the_total_energy_%_of_the_kick": 2.3}], "the_slowest_flight_that_left": {"about": "In r²SCAN, after the kick of 9.972 eV. The rise, the kinetic energy and the pull are along the normal, for the centre of mass of the kicked atoms with any ligands that hung on them, less any that have broken away. Their moment is that within the PAW spheres, which hold only part of it.", "columns": ["fs", "rise_Å", "kinetic_energy_eV", "the_cell's_potential_energy_eV", "pull_back_eV_per_Å", "moment_μB"], "rows": [[9.49, 0.51, 8.25, 1.62, 5.21, 0.0], [21.61, 1.06, 5.34, 3.7, 4.86, 0.0], [35.12, 1.55, 3.27, 4.94, 3.76, 0.0], [53.47, 2.04, 1.53, 6.26, 3.41, 0.0], [87.62, 2.53, 0.35, 5.69, -0.43, 0.0], [124.42, 3.0, 0.7, 5.42, 0.22, 0.0], [172.34, 3.52, 0.13, 6.58, 0.51, 0.0], [583.57, 4.0, 0.06, 6.84, 0.6, 0.0], [643.56, 4.51, 0.06, 7.03, 5.73, 0.0], [709.56, 5.01, 0.3, 6.49, 0.71, 0.0]], "as_AlCl₃_comes_clear": {"angle_from_the_normal_deg": 23, "kinetic_energy_of_its_sideways_motion_eV": 0.15, "kinetic_energy_of_its_rotation_and_vibration_eV": 0.88, "kinetic_energy_of_the_slab_eV": 2.8, "largest_move_of_an_atom_of_the_slab_Å": 2.28}}, "tests_of_the_method": {"The frozen removal energy in r²SCAN on a shifted 2×2 mesh": {"eV": 10.62, "difference_eV": 0.01, "difference_%": 0.1}}, "structure": {"about": "In Å, with atoms counted from 0.", "cell": [[12.576, 0.0, 0.0], [-6.288, 10.891, 0.0], [0.0, 0.0, 26.1]], "symbols": ["Al", "Al", "Al", "Al", "Al", "Al", "Al", "O", "O", "O", "O", "O", "O", "O", "O", "O", "O", "O", "O", "O", "O", "O", "O", "O", "O", "O", "O", "O", "Al", "Al", "Al", "Al", "Al", "Al", "Al", "Al", "Al", "Al", "Al", "Al", "Al", "Al", "O", "O", "O", "O", "O", "O", "O", "O", "O", "O", "O", "O", "O", "O", "O", "O", "O", "O", "O", "O", "O", "Al", "Al", "Al", "Al", "Al", "Al", "Al", "Al", "Al", "Al", "Al", "Al", "Al", "Al", "O", "O", "O", "O", "O", "O", "O", "O", "O", "O", "O", "O", "O", "O", "O", "O", "O", "O", "O", "O", "O", "Al", "Al", "Al", "Al", "Al", "Al", "Al", "Al", "Al", "Al", "Al", "Al", "Al", "Al", "O", "O", "O", "O", "O", "O", "O", "O", "O", "O", "Al", "Al", "Al", "Al", "Al", "Al", "Al", "O", "O", "O", "O", "Cl", "Cl", "Cl", "Cl", "Cl", "Cl", "Cl", "Cl", "Cl", "Cl", "Cl", "Cl", "Cl", "Cl"], "positions": [[0.001, 0.0, 2.0], [-0.897, 4.668, 2.0], [-1.796, 9.335, 2.0], [3.594, 3.112, 2.0], [2.696, 7.78, 2.0], [8.085, 1.556, 2.0], [7.187, 6.224, 2.0], [-3.37, 9.925, 2.137], [2.019, 3.702, 2.137], [1.121, 8.369, 2.137], [6.511, 2.146, 2.137], [5.612, 6.814, 2.137], [11.002, 0.59, 2.137], [-2.472, 5.258, 2.137], [3.871, 1.453, 2.137], [2.972, 6.121, 2.137], [2.074, 10.788, 2.137], [7.464, 4.565, 2.137], [6.565, 9.233, 2.137], [-0.621, 3.009, 2.137], [-1.519, 7.677, 2.137], [1.299, 1.069, 2.137], [0.401, 5.737, 2.137], [-0.498, 10.404, 2.137], [4.892, 4.181, 2.137], [3.994, 8.848, 2.137], [9.383, 2.625, 2.137], [-4.091, 7.293, 2.137], [0.899, 2.594, 3.002], [0.001, 7.261, 3.002], [5.39, 1.038, 3.002], [4.492, 5.705, 3.002], [3.594, 10.373, 3.002], [8.984, 4.149, 3.002], [-4.49, 8.817, 3.002], [2.686, 0.515, 3.292], [1.797, 5.188, 3.275], [0.895, 9.848, 3.263], [6.291, 3.639, 3.128], [5.409, 8.296, 3.303], [10.795, 2.069, 3.267], [-2.703, 6.749, 3.29], [0.605, 4.033, 4.28], [-0.284, 8.718, 4.264], [5.164, 2.583, 4.381], [4.205, 7.132, 4.257], [9.607, 0.934, 4.248], [8.722, 5.606, 4.29], [-4.758, 10.279, 4.299], [-0.215, 1.62, 4.3], [-1.123, 6.29, 4.305], [4.281, 0.121, 4.306], [3.367, 4.735, 4.259], [2.474, 9.403, 4.253], [7.77, 3.164, 4.273], [6.99, 7.835, 4.31], [2.305, 2.11, 4.289], [1.385, 6.784, 4.261], [6.783, 0.558, 4.238], [5.926, 5.108, 4.387], [5.004, 9.888, 4.271], [10.375, 3.67, 4.28], [-3.064, 8.383, 4.27], [0.024, -0.022, 5.185], [-0.87, 4.672, 5.161], [-1.772, 9.362, 5.165], [3.506, 3.145, 5.22], [2.668, 7.779, 5.122], [8.097, 1.49, 5.103], [7.237, 6.316, 5.462], [0.894, 2.574, 5.644], [0.009, 7.282, 5.607], [5.355, 0.997, 5.679], [4.431, 5.791, 5.668], [3.585, 10.324, 5.584], [9.026, 4.195, 5.589], [-4.434, 8.86, 5.667], [-0.697, 3.235, 6.493], [-1.52, 7.959, 6.44], [3.921, 1.738, 6.566], [2.892, 6.36, 6.441], [8.391, 0.125, 6.422], [7.529, 4.73, 6.386], [6.593, 9.421, 6.493], [1.088, 0.969, 6.521], [0.208, 5.634, 6.458], [-0.644, 10.296, 6.451], [4.68, 4.11, 6.433], [3.778, 8.707, 6.374], [9.166, 2.535, 6.359], [8.42, 7.268, 6.501], [-3.153, 9.864, 6.565], [2.177, 3.618, 6.452], [1.283, 8.282, 6.445], [6.722, 2.054, 6.381], [5.73, 6.743, 6.471], [11.187, 0.408, 6.424], [-2.299, 5.107, 6.543], [2.734, 0.602, 7.627], [1.784, 5.16, 7.464], [0.954, 9.862, 7.549], [6.284, 3.689, 5.746], [5.302, 8.263, 7.294], [10.74, 1.968, 7.128], [-2.617, 6.769, 7.206], [0.01, -0.074, 7.795], [-0.878, 4.778, 7.783], [-1.723, 9.447, 7.747], [3.686, 3.228, 7.847], [2.604, 7.796, 7.654], [8.088, 1.51, 7.633], [4.337, 4.855, 12.59], [2.478, 2.14, 8.644], [1.593, 6.679, 8.733], [6.976, 0.517, 8.522], [5.223, 9.626, 8.567], [-4.792, 10.636, 8.742], [0.582, 4.216, 8.594], [-0.26, 8.896, 8.6], [4.113, 7.453, 8.662], [-2.1, 10.91, 8.685], [3.229, 4.784, 8.559], [0.917, 2.617, 9.204], [-0.053, 7.292, 9.314], [5.587, 0.607, 9.585], [3.332, 6.129, 9.71], [3.825, 9.185, 9.555], [10.746, 1.807, 9.858], [-4.411, 9.854, 10.247], [9.613, 1.566, 8.517], [12.061, 1.606, 8.588], [-1.339, 6.346, 8.472], [2.386, 9.336, 8.552], [2.906, 0.113, 11.659], [5.399, 2.841, 9.352], [12.7, 2.275, 11.237], [10.298, 3.983, 9.794], [10.098, 0.156, 11.11], [-3.197, 8.144, 9.341], [-5.961, 8.817, 11.25], [2.391, 4.827, 11.495], [6.232, 0.051, 11.492], [-0.301, 7.078, 11.381], [3.097, 7.972, 11.264], [5.398, 5.684, 10.821], [4.285, 6.208, 14.178], [4.976, 2.932, 13.056]], "held_atoms": [0, 1, 2, 3, 4, 5, 6, 7, 8, 9, 10, 11, 12, 13, 14, 15, 16, 17, 18, 19, 20, 21, 22, 23, 24, 25, 26, 27, 28, 29, 30, 31, 32, 33, 34], "kicked_atoms": [127, 137], "direction_of_the_kick": [0, 0, 1], "moves_of_over_0.2_Å_by_the_end_of_the_trial_at_9.972_eV": {"Al 103": [-0.07, 0.0, 0.27], "Al 111": [-0.24, 0.69, 0.23], "O 112": [-0.13, 0.0, -0.15], "O 117": [-0.14, -0.05, 0.17], "O 119": [-0.21, 0.03, 0.36], "Al 124": [-0.14, 0.18, 0.07], "Al 127": [1.53, 5.48, 6.19], "Al 128": [0.01, 0.37, 0.1], "O 129": [-0.21, 0.35, 0.11], "Cl 133": [-1.48, 1.68, -0.43], "Cl 134": [0.01, 0.07, -0.27], "Cl 135": [-1.97, 3.82, 4.57], "Cl 136": [1.28, 4.98, 7.61], "Cl 137": [3.95, 6.89, 4.5], "Cl 138": [-0.15, 0.13, 0.04], "Cl 139": [1.14, 0.62, 0.96], "Cl 140": [-0.18, 0.83, 0.13], "Cl 141": [-1.47, 0.4, 0.18], "Cl 142": [0.08, 0.5, 0.06], "Cl 143": [0.83, 1.81, 0.23], "Cl 144": [-0.14, -0.2, 0.07], "Cl 145": [0.63, 0.82, -0.11], "Cl 146": [-1.34, 0.93, 0.94]}}, "run_times": ["r²SCAN relaxation in VASP (147 atoms): 1,384 s on 32 vCPUs (AMD EPYC).", "single point in VASP (r²SCAN), 7 runs (143 to 147 atoms): 125 to 838 s each on 32 vCPUs (AMD EPYC, Intel Xeon).", "single points of a free atom or molecule in VASP, in several spin states (r²SCAN), 4 runs (2 to 4 atoms): 38 to 107 s each on 16 vCPUs (AMD EPYC, Intel Xeon).", "a leg of a r²SCAN trajectory in VASP, 11 runs (147 atoms): 2,071 to 5,153 s each on 32 vCPUs (AMD EPYC, Intel Xeon).", "single points in VASP (r²SCAN, r²SCAN+rVV10, PBEsol, RPBE), 2 runs (145 to 147 atoms): 254 to 535 s each on 32 vCPUs (AMD EPYC).", "single points of a free atom or molecule in VASP, in several spin states (r²SCAN, r²SCAN+rVV10, PBEsol, RPBE) (2 atoms): 71 s on 16 vCPUs (Intel Xeon).", "r²SCAN single point in VASP, with Bader's charges by critic2 (147 atoms): 207 s on 32 vCPUs (AMD EPYC).", "single points in VASP (r²SCAN, HSE06), 2 runs (145 to 147 atoms): 918 to 1,788 s each on 32 vCPUs (AMD EPYC, Intel Xeon).", "single points of a free atom or molecule in VASP, in several spin states (r²SCAN, HSE06) (2 atoms): 66 s on 16 vCPUs (Intel Xeon)."]}